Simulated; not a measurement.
{"formula": "TiRuIrPt", "space_group": "Pmmm", "property": "Mössbauer parameters", "of": {"nucleus": "99Ru"}, "method": {"name": "r²SCAN", "program": "dft", "known_error": "In our tests its isomer shifts missed 11 measured ones by 0.06 mm/s on average, of a range of 1.9."}, "notes": ["The parameters are for atoms at rest. Velocities are for the γ ray of 89.4 keV. The coupling is eQVzz, for the excited level's tabulated quadrupole moment Q of +231 mb (Stone, IAEA, INDC(NDS)-0833, 2021).", "The isomer shift is against Ru metal, from the density at the nucleus by a straight line that is fitted to the measured shifts of 11 sites. Four of those are complex ions, which we calculated in salts of our own choice. We haven't compared this nucleus's calculated couplings with measured ones.", "Spin–orbit coupling is left out, which can move the gradients at and beside Ir and Pt. In our tests it moved some heavy elements' by next to nothing, and Bi's in Bi₂Se₃ by over half.", "Where the asymmetry is near 1, the signs and Vzz's axis say little."], "values": {"sites": {"Ru": {"isomer_shift_mm_per_s": -0.15, "quadrupole_coupling_mm_per_s": -0.08, "Vzz_1e21_V_per_m2": -1.04, "asymmetry": 0.88, "Vzz_axis": "along c"}}}, "structure": {"cell": {"a": 3.838, "b": 3.849, "c": 3.888}, "sites": [["Ti", "1a", 0, 0, 0], ["Ru", "1f", 0.5, 0.5, 0], ["Ir", "1d", 0.5, 0, 0.5], ["Pt", "1g", 0, 0.5, 0.5]], "relaxed_in": "r²SCAN", "starting_structure": "a calculated one from the Alexandria database"}, "ground_state": {"method": "r²SCAN", "program": "dft", "energy_above_hull_meV_per_atom": 29, "magnetic_order": "none"}, "notes_on_the_results": {"notes": ["By Löwdin's projections, Ru's d orbitals hold 7.34 electrons, and dxy + dx²−y² − (dxz + dyz)/2 − dz² is +0.14, with z along the axis of Vzz. These counts move charge from anions to cations, so they compare only between sites with like neighbours, and to about 0.03 electron. A positive imbalance makes Vzz more positive, but uneven p orbitals, which aren't counted, often outweigh it."]}, "run_times": {"this_property": ["r²SCAN single point with electric field gradients, 2 runs (4 atoms): 16 s (6,750 k-points) and 32 s (17,640 k-points) on 16 vCPUs.", "r²SCAN single point (4 atoms, 3,456 k-points): 28 s on 4 vCPUs (AMD EPYC).", "Together these used 15 vCPU-minutes."]}}